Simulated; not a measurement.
{"formula": "Ba2MgBi2", "space_group": "Cmc2_1", "property": "piezoelectric response", "method": {"name": "r²SCAN+rVV10, from the Berry phases and stresses of strained cells, the Born charges and the vibrations at Γ, at 0 K, with the response to a field in r²SCAN", "program": "dft", "known_error": "In our tests of r²SCAN on three crystals like wurtzite, d₃₃ was 2 to 20% from the measured one, and a soft crystal's coefficients, or those whose electrons' and atoms' parts largely cancel, can be much further off."}, "notes": ["The coefficients are the independent ones of one domain, in Voigt's notation, with x along a and y in the plane of a and b. e is for a held strain, and d for a free crystal. Both change sign in the inverted crystal.", "The remaining notes are on the crystal's structure and ground state.", "The ground state's two gaps alone don't show whether spin–orbit coupling has inverted the bands.", "Without spin–orbit coupling, the gap in r²SCAN+rVV10 of a compound of Pb, Bi or Po can be far wider than the real one, as it is in PbTe and Bi₂Te₃.", "With spin–orbit coupling a gap in r²SCAN+rVV10 is usually too narrow, unless the bands are inverted, so it needn't be nearer the real one than the gap without."], "caution": "Some of these results are doubtful; see the notes after them.", "values": {"largest_longitudinal_e_C_per_m2": 0.48, "largest_longitudinal_d_pC_per_N": 26.2, "largest_shear_d_pC_per_N": 37.7, "size_of_hydrostatic_d_pC_per_N": 5.3, "largest_longitudinal_g_mV_m_per_N": 163, "largest_thickness_coupling_k2_percent": 4.4, "largest_shear_thickness_coupling_k2_percent": 9.2, "largest_clamped_film_e31f_C_per_m2": 0.64, "largest_harvesting_figure_GPa": 2.8, "e_C_per_m2": {"e15": -0.05, "e24": -0.25, "e31": 0.0, "e32": -0.35, "e33": 0.48}, "d_pC_per_N": {"d15": -2.0, "d24": -18.6, "d31": -3.3, "d32": -17.6, "d33": 26.2}, "elastic_constants_GPa": {"C11": 62.8, "C12": 20.7, "C13": 21.8, "C22": 47.7, "C23": 21.2, "C33": 35.2, "C44": 13.3, "C55": 23.5, "C66": 25.8}}, "structure": {"cell": {"a": 4.996, "b": 18.659, "c": 8.538}, "sites": [["Ba", "4a", 0, 0.0325, 0], ["Ba", "4a", 0, 0.205, 0.3254], ["Mg", "4a", 0, 0.4076, 0.148], ["Bi", "4a", 0, 0.1686, 0.7278], ["Bi", "4a", 0, 0.4372, 0.7929]], "relaxed_in": "r²SCAN+rVV10", "starting_structure": "a calculated one from the Open Quantum Materials Database"}, "ground_state": {"method": "r²SCAN+rVV10", "program": "dft", "energy_above_hull_meV_per_atom": 0, "magnetic_order": "none"}, "notes_on_the_results": {"notes": ["The longitudinal e is largest in size along c, at +0.48 C/m². Of that, +0.12 comes from the electrons with the atoms held, and +0.36 from the atoms' shifts.", "A plate's most nearly longitudinal thickness vibration has a coupling k² of up to 4.4%, with the plate's normal along c. Along it, the static permittivity with the cell held is 16.0, and the stiffness against stretching is 35 GPa. A shear thickness vibration's k² is up to 9.2%, with the normal along (x, y, z) = (0.00, 0.51, 0.86). Its motion is along (x, y, z) = (0.00, 0.79, −0.61), with an e of 0.39 C/m² in size and a stiffness at zero field of 10.3 GPa. The static permittivity along that normal is 16.1.", "In a film that its substrate holds in the plane, the transverse coefficient e₃₁,f, which is the charge on its faces for a stretch in the plane, is up to 0.64 C/m² in size, with the film's normal along c. With that normal, e₃₁,f is −0.64 C/m² for a stretch along (x, y, z) = (0.00, 1.00, 0.00), against −0.29 for one across that. Of the −0.64, −0.08 comes from the electrons with the atoms held, and −0.56 from the atoms' shifts, to which the vibration at 97 cm⁻¹ (57% Ba and 41% Bi, by kinetic energy) gives −0.33. The harvesting figure e₃₁,f²/ε is up to 2.8 GPa, with the normal along c, where the film's relative permittivity is 16.8.", "In size, the largest longitudinal d is 26.2 pC/N, along c. The largest voltage coefficient g of a plate with electrodes on its faces, which is d over the free crystal's permittivity, both along its normal, is 163 mV m/N, along c. The largest shear coefficient of any cut is 37.7 pC/N in size, with the field along (x, y, z) = (0.00, 0.53, 0.85), and the shear in a plane that contains the field. The hydrostatic coefficient, which is the polarisation that an equal pressure on all sides gives, is 5.3 pC/N in size. For a field along the polar axis, in whichever sense gives the larger result, the least of the three principal strain coefficients is −17.6 pC/N.", "Spin–orbit coupling may invert the bands, and these values, which leave it out, could then be far off."]}, "run_times": {"this_property": ["r²SCAN+rVV10 finite-difference Γ-point phonons with their ground state (10 atoms, 60 k-points): 62 s on 16 vCPUs (AMD EPYC).", "r²SCAN DFPT permittivity and Born charges with their ground state (10 atoms, 60 k-points, 540-point k-mesh for the density and further k-points of its own for the field's response): 2.7 min on 16 vCPUs (AMD EPYC).", "r²SCAN+rVV10 single point with Berry-phase polarisation, 7 runs (10 atoms, 486 k-points): 21 s to 2.2 min each on 16 vCPUs, summing to 7.0 min.", "Together these used 2.9 vCPU-hours."]}}